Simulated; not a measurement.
{"formula": "AgPdF4", "space_group": "I4/mcm", "property": "a calculation that gave no result", "of": {"calculation": "magnetocrystalline anisotropy", "settings": {"functional": "r2SCAN", "self-consistent": false}}, "method": {"name": "magnetocrystalline anisotropy, for the crystal as relaxed in r²SCAN", "program": "dft"}, "notes": ["The remaining notes are on the crystal's structure and ground state.", "Without a U, r²SCAN can turn an insulating oxide or halide with moments into a metal.", "r²SCAN can give a metal moments that are too large, or that the real one lacks, and can choose the wrong order."], "caution": "The crystal's structure or ground state is in some doubt; see the notes after the results.", "structure": {"cell": {"a": 5.407, "c": 11.031}, "sites": [["Ag", "4a", 0, 0, 0.25], ["Pd", "4d", 0, 0.5, 0], ["F", "16l", 0.1902, 0.6902, 0.1183]], "relaxed_in": "r²SCAN", "starting_structure": "a calculated one from the Open Quantum Materials Database"}, "ground_state": {"method": "r²SCAN", "program": "dft", "energy_above_hull_meV_per_atom": 55, "magnetic_order": "ferromagnetic", "kind_of_order_is_decided_in_this_method": false}, "notes_on_the_results": {"notes": ["The anisotropy is not settled, since the spins' response to spin–orbit coupling could not be solved.", "The remaining notes are on the crystal's structure and ground state.", "Another structure of this formula, one from Alexandria in space group P2_1/c, lies 44 meV per atom below the crystal.", "The magnetic order is undecided, since the lowest states are too close to rank with confidence."]}, "run_times": {"this_calculation": ["r²SCAN single point with force-theorem magnetic anisotropy, stopped by an error (12 atoms, 245 k-points, spin-polarised): 23 s on 16 vCPUs (AMD EPYC)."]}}